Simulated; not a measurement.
{"material": "P6/mmm YSi₂(10-10) on Fddd TiGe₂(111)", "family": "joints between two conductors", "design": {"substrate": "TiGe2", "film": "YSi2 P6/mmm", "fit": 1}, "method": "One abrupt interface between two stoichiometric slabs in vacuum, at 0 K, with the film strained to the substrate. Indices are on the axes of each space group's standard setting. Each crystal was relaxed beforehand in r²SCAN+rVV10 in VASP. The learned potential PET-MAD ranked its faces and endings, and with D3 chose the arrangement, and but for magnetic metals and some other magnets set the film's thinning and inner displacements and each slab's far face, which DFT holds as they are. r²SCAN+rVV10 in our DFT code (PAW, 480 eV, dipole correction) relaxed up to 6 Å on each side of the interface, and the same atoms of each slab alone, for up to three pairs of endings. The values are those of the pair with the highest work of separation less the cost of its two cuts, which is the potential's less what the bare slabs gain in DFT.", "check_against_measurements": {"summary": "The works were compared with published values for 30 pairs. The 6 pairs of solid elements, whose values rest on estimated surface energies, were 0.27 J/m² off (root mean square), but the 24 of a metal on a carbide, nitride or boride, mostly measured as liquid drops and then raised by 28% (the median by which the solid metals' calculated surface energies exceed their liquids' measured surface tensions), were 1.3 J/m² too high on average, and their differences hardly beat predicting none (1.15 against 1.26 J/m²). The work functions of 41 faces, nearly all of elements, were 0.31 eV off, and 0.11 eV too low on average. Works between other compounds, and the distance, are unchecked. About a fifth of the library was added after this comparison: most of its magnets, ordered alloys and semimetals, every crystal of over 24 atoms, and those with Pr, Nd or a noble gas.", "properties": {"work of separation": {"bar": "missed, with an error in a change of 1.18 J/m², against a bar of 0.45 and 1.44 for predicting no change", "least_change_taken_as_resolved": "1.45 J/m²"}, "contact potential": {"bar": "missed, with an error in a change of 0.41 eV, against a bar of 0.30 and 0.82 for predicting no change", "least_change_taken_as_resolved": "0.45 eV"}}}, "warnings": ["Nothing tests how far the two crystals would react in time, or whether this interface could be grown. Other faces, endings or oxygen contents can give very different values."], "caution": "Some of these results are doubtful; see the notes after them.", "substrate": {"formula": "TiGe2", "space_group": "Fddd", "lattice_lengths_A": [5.016, 8.589, 8.74], "face": "(111)", "cells_in_the_ending": 1, "outer_planes_before_relaxing": "Ge, Ge at 1.0 Å, Ti at 1.3 Å, Ti at 2.3 Å", "on_the_relaxed_bare_face": "each element's outermost atom lies at a depth of 0.0 Å for Ge and 1.1 Å for Ti", "bare_work_function_eV": 4.46}, "film": {"formula": "YSi2", "space_group": "P6/mmm", "lattice_lengths_A": [4.067, 4.067, 3.975], "face": "(10-10)", "cells_in_the_ending": 1, "outer_planes_before_relaxing": "Si, Y at 1.2 Å, Si at 2.3 Å", "on_the_relaxed_bare_face": "each element's outermost atom lies at a depth of 0.0 Å for Si and 1.1 Å for Y", "note": "The lattice lengths are the unstrained crystal's, and the bare levels the strained film's.", "bare_work_function_eV": 4.6}, "fit": "6 cells of YSi₂(10-10) on 4 of TiGe₂(111), with [0001] along [2-1-1], in 97.0 Å² and 144 atoms; the film is strained by +0.8% and −0.8% in the plane and +0.0% along its normal", "values": {"work_of_separation_J_per_m2": 1.79, "shortest_distance_across_A": 2.39, "contact_potential_eV": 0.14}, "standard_errors": {}, "definitions": {"work_of_separation_J_per_m2": "The energy to part the interface into two relaxed slabs, with the film still strained.", "shortest_distance_across_A": "The shortest distance between an atom of the substrate and one of the film.", "contact_potential_eV": "The film's work function less the substrate's, on the bare faces that join."}, "search": ["the learned potential PET-MAD, with D3's dispersion, relaxed 32 placings, and has a work of separation of 1.92 J/m² for this one", "TiGe₂ ends, before relaxing and in one cell of its face, in Ge, Ge at 1.0 Å, Ti at 1.3 Å, Ti at 2.3 Å", "YSi₂ ends, before relaxing and in one cell of its face, in Si, Y at 1.2 Å, Si at 2.3 Å"], "other_endings": [], "bonding": "shortest distance across 2.39 Å (Si–Ge, the film's atom first); contacts within 1.17 times their covalent radii and 0.7 Å of both atoms' shortest: Si–Ge 10.3 per nm² at 2.39–2.65 Å, Si–Ti 9.3 per nm² at 2.50–2.90 Å, Y–Ge 7.2 per nm² at 2.89–3.32 Å", "structure": {"cell_A": [[6.238, 4.877, 0.0], [-7.417, 9.754, 0.0], [0.0, 0.0, 38.4]], "symbols": "Ge Ge Ti Ti Ge Ge Ge Ge Ti Ti Ge Ge Ge Ge Ti Ti Ge Ge Ge Ge Ti Ti Ge Ge Ge Ge Ti Ti Ge Ge Ge Ge Ti Ti Ge Ge Ge Ge Ti Ti Ge Ge Ge Ge Ti Ti Ge Ge Ge Ge Ti Ti Ge Ge Ge Ge Ti Ti Ge Ge Ge Ge Ti Ti Ge Ge Ge Ge Ti Ti Ge Ge Si Y Si Si Y Si Si Y Si Si Y Si Si Y Si Si Y Si Si Y Si Si Y Si Si Y Si Si Y Si Si Y Si Si Y Si Si Y Si Si Y Si Si Y Si Si Y Si Si Y Si Si Y Si Si Y Si Si Y Si Si Y Si Si Y Si Si Y Si Si Y Si", "substrate_atoms": 72, "positions_from_the_learned_potential_A": [[-2.41, 7.51, 6.82], [-0.98, 5.35, 7.46], [0.14, 7.7, 7.89], [-2.32, 9.71, 8.77], [-2.32, 7.08, 9.27], [0.13, 9.08, 10.07], [0.16, 6.47, 10.42], [-2.36, 8.44, 11.44], [-2.37, 5.82, 11.72], [0.09, 7.77, 12.7], [0.03, 5.21, 13.03], [-2.48, 7.1, 14.01], [-1.14, 9.33, 14.39], [0.05, 6.43, 15.41], [1.3, 8.69, 15.62], [-2.44, 5.76, 16.71], [-1.23, 8.11, 16.99], [0.34, 4.53, 17.8], [-1.15, 12.39, 6.82], [0.29, 10.23, 7.46], [-4.84, 7.7, 7.89], [-7.29, 9.71, 8.77], [-1.06, 11.96, 9.27], [-4.84, 9.08, 10.07], [-4.82, 6.47, 10.42], [-1.09, 13.32, 11.44], [-1.1, 10.7, 11.72], [-4.87, 7.75, 12.71], [1.31, 10.05, 13.06], [-1.16, 11.98, 14.01], [-6.11, 9.35, 14.34], [1.27, 11.3, 15.4], [-3.72, 8.7, 15.66], [-1.18, 10.65, 16.65], [-0.11, 13.04, 16.93], [1.59, 9.76, 17.95], [1.3, 2.63, 6.82], [-4.68, 10.23, 7.46], [-3.57, 12.58, 7.89], [1.39, 4.83, 8.77], [1.39, 2.21, 9.27], [3.84, 4.21, 10.07], [-3.55, 11.34, 10.42], [1.35, 3.56, 11.44], [-6.08, 10.7, 11.72], [-3.57, 12.62, 12.68], [-3.67, 10.04, 13.01], [1.28, 2.2, 13.92], [2.54, 4.56, 14.17], [-3.5, 11.27, 15.3], [4.97, 3.92, 15.66], [-6.1, 10.66, 16.55], [2.39, 3.17, 16.39], [-3.59, 10.19, 17.88], [2.56, 7.51, 6.82], [4.0, 5.35, 7.46], [-1.13, 2.83, 7.89], [-3.58, 4.83, 8.77], [2.65, 7.08, 9.27], [-1.13, 4.21, 10.07], [-1.11, 1.59, 10.42], [2.62, 8.44, 11.44], [2.61, 5.82, 11.72], [-1.16, 2.89, 12.71], [5.04, 5.17, 13.02], [2.54, 7.13, 13.99], [-2.44, 4.5, 14.39], [-1.2, 1.62, 15.29], [0.04, 3.87, 15.41], [2.61, 5.74, 16.53], [-2.35, 3.15, 17.09], [5.33, 5.87, 17.85], [-4.25, 10.59, 31.58], [0.38, 1.24, 30.5], [0.7, 4.09, 29.3], [1.94, 2.46, 28.11], [-0.86, 2.86, 26.9], [1.93, 2.46, 25.79], [-4.25, 10.58, 24.62], [0.39, 1.24, 23.48], [0.67, 4.09, 22.29], [1.95, 2.36, 21.18], [-0.84, 2.94, 20.08], [2.06, 2.26, 18.77], [-1.78, 7.34, 31.58], [-4.57, 7.75, 30.5], [-4.24, 10.59, 29.3], [-3.01, 8.96, 28.11], [-5.81, 9.37, 26.9], [-3.01, 8.96, 25.79], [-1.77, 7.33, 24.62], [-4.61, 7.74, 23.52], [-4.11, 10.34, 22.2], [-3.07, 8.91, 20.19], [-5.88, 9.37, 20.01], [-3.9, 7.69, 18.0], [0.7, 4.09, 31.58], [-2.1, 4.49, 30.5], [-1.77, 7.34, 29.3], [-0.54, 5.71, 28.11], [-3.33, 6.11, 26.9], [-0.54, 5.71, 25.79], [0.7, 4.08, 24.62], [-2.1, 4.48, 23.5], [-1.94, 7.59, 22.27], [-0.65, 5.83, 21.22], [-3.41, 6.1, 20.26], [-0.95, 6.32, 18.8], [-1.13, 13.03, 31.58], [3.49, 3.68, 30.5], [3.82, 6.53, 29.3], [5.05, 4.9, 28.11], [2.26, 5.3, 26.9], [5.05, 4.89, 25.79], [-1.13, 13.02, 24.62], [3.47, 3.66, 23.47], [3.89, 6.4, 22.22], [4.9, 4.91, 20.42], [2.04, 5.38, 20.09], [3.8, 4.0, 18.21], [1.34, 9.78, 31.58], [-1.45, 10.18, 30.5], [-1.12, 13.03, 29.3], [0.11, 11.4, 28.11], [-2.69, 11.8, 26.9], [0.11, 11.4, 25.79], [1.34, 9.77, 24.62], [-1.45, 10.23, 23.53], [-1.29, 13.24, 22.24], [0.06, 11.47, 21.28], [-2.66, 11.76, 20.12], [0.02, 11.5, 18.87], [3.81, 6.53, 31.58], [1.02, 6.93, 30.5], [1.35, 9.78, 29.3], [2.58, 8.15, 28.11], [-0.21, 8.55, 26.9], [2.58, 8.15, 25.79], [3.82, 6.52, 24.62], [1.04, 6.92, 23.47], [1.38, 9.69, 22.34], [2.62, 8.09, 21.05], [-0.19, 8.68, 20.15], [1.27, 7.28, 17.99]], "relaxed_positions_A": [[-2.41, 7.51, 6.82], [-0.98, 5.35, 7.46], [0.14, 7.7, 7.89], [-2.32, 9.71, 8.77], [-2.32, 7.08, 9.27], [0.13, 9.08, 10.07], [0.16, 6.47, 10.42], [-2.36, 8.44, 11.44], [-2.37, 5.82, 11.72], [0.1, 7.77, 12.72], [0.04, 5.21, 13.03], [-2.44, 7.12, 14.02], [-1.14, 9.36, 14.38], [0.06, 6.46, 15.42], [1.29, 8.73, 15.63], [-2.42, 5.76, 16.73], [-1.23, 8.14, 17.01], [0.3, 4.65, 17.81], [-1.15, 12.39, 6.82], [0.29, 10.23, 7.46], [-4.84, 7.7, 7.89], [-7.29, 9.71, 8.77], [-1.06, 11.96, 9.27], [-4.84, 9.08, 10.07], [-4.82, 6.47, 10.42], [-1.09, 13.32, 11.44], [-1.1, 10.7, 11.72], [-4.86, 7.76, 12.72], [1.33, 10.06, 13.07], [-1.14, 12.01, 14.01], [-6.11, 9.37, 14.36], [1.3, 11.33, 15.41], [-3.71, 8.71, 15.68], [-1.11, 10.66, 16.67], [-0.1, 13.08, 16.99], [1.59, 9.79, 17.97], [1.3, 2.63, 6.82], [-4.68, 10.23, 7.46], [-3.57, 12.58, 7.89], [1.39, 4.83, 8.77], [1.39, 2.21, 9.27], [3.84, 4.21, 10.07], [-3.55, 11.34, 10.42], [1.35, 3.56, 11.44], [-6.08, 10.7, 11.72], [-3.57, 12.64, 12.7], [-3.65, 10.06, 13.04], [1.3, 2.22, 13.93], [2.55, 4.55, 14.22], [-3.5, 11.3, 15.36], [4.99, 3.91, 15.66], [-6.09, 10.7, 16.59], [2.39, 3.22, 16.47], [-3.5, 10.2, 17.91], [2.56, 7.51, 6.82], [4.0, 5.35, 7.46], [-1.13, 2.83, 7.89], [-3.58, 4.83, 8.77], [2.65, 7.08, 9.27], [-1.13, 4.21, 10.07], [-1.11, 1.59, 10.42], [2.62, 8.44, 11.44], [2.61, 5.82, 11.72], [-1.16, 2.9, 12.72], [5.06, 5.18, 13.04], [2.55, 7.14, 14.01], [-2.43, 4.51, 14.4], [-1.2, 1.64, 15.31], [0.04, 3.88, 15.42], [2.62, 5.77, 16.58], [-2.33, 3.18, 17.12], [5.31, 5.82, 17.86], [-4.26, 10.59, 31.62], [0.36, 1.24, 30.54], [0.69, 4.08, 29.34], [1.92, 2.45, 28.15], [-0.88, 2.86, 26.94], [1.92, 2.45, 25.83], [-4.26, 10.58, 24.66], [0.39, 1.25, 23.55], [0.63, 4.07, 22.33], [1.94, 2.38, 21.24], [-0.86, 2.96, 20.09], [2.09, 2.23, 18.82], [-1.79, 7.34, 31.62], [-4.58, 7.74, 30.54], [-4.25, 10.59, 29.34], [-3.02, 8.96, 28.15], [-5.82, 9.36, 26.94], [-3.02, 8.96, 25.83], [-1.79, 7.33, 24.66], [-4.62, 7.73, 23.59], [-4.12, 10.35, 22.26], [-3.07, 8.9, 20.18], [-5.89, 9.39, 20.11], [-3.88, 7.71, 18.06], [0.68, 4.09, 31.62], [-2.11, 4.49, 30.54], [-1.78, 7.34, 29.34], [-0.55, 5.71, 28.15], [-3.35, 6.11, 26.94], [-0.55, 5.71, 25.83], [0.68, 4.08, 24.66], [-2.12, 4.48, 23.56], [-1.94, 7.6, 22.3], [-0.67, 5.84, 21.27], [-3.43, 6.09, 20.32], [-0.98, 6.39, 18.84], [-1.14, 13.03, 31.62], [3.48, 3.68, 30.54], [3.81, 6.52, 29.34], [5.04, 4.89, 28.15], [2.24, 5.3, 26.94], [5.04, 4.89, 25.83], [-1.14, 13.02, 24.66], [3.43, 3.64, 23.54], [3.91, 6.37, 22.26], [4.86, 4.95, 20.42], [2.0, 5.4, 20.15], [3.79, 4.0, 18.3], [1.33, 9.78, 31.62], [-1.46, 10.18, 30.54], [-1.13, 13.03, 29.34], [0.1, 11.4, 28.15], [-2.7, 11.8, 26.94], [0.09, 11.39, 25.83], [1.33, 9.77, 24.66], [-1.46, 10.24, 23.59], [-1.32, 13.28, 22.27], [0.05, 11.51, 21.36], [-2.67, 11.77, 20.2], [0.03, 11.52, 18.92], [3.8, 6.53, 31.62], [1.01, 6.93, 30.54], [1.34, 9.77, 29.34], [2.57, 8.14, 28.15], [-0.23, 8.55, 26.94], [2.57, 8.14, 25.83], [3.8, 6.52, 24.66], [1.02, 6.9, 23.54], [1.36, 9.7, 22.38], [2.63, 8.08, 21.18], [-0.18, 8.73, 20.19], [1.28, 7.32, 18.03]], "largest_force_eV_per_A": 0.025}, "notes_on_the_results": {"warnings": ["The joined cell has rearranged, moving an atom of Si in YSi₂ by 1.7 Å, and another search could end elsewhere."]}, "run_times": ["structure search with the learned potential PET-MAD and D3 (144 atoms): 397 s on 16 vCPUs (AMD EPYC).", "r²SCAN+rVV10 relaxation of a slab in our DFT code, 3 runs (72 to 144 atoms): 117 to 346 s each on 16 vCPUs (Intel Xeon).", "r²SCAN+rVV10 single point of a slab in our DFT code, 3 runs (72 to 144 atoms): 40 to 434 s each on 16 vCPUs (AMD EPYC, Intel Xeon)."]}